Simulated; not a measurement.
{"defect": "a vacancy of O", "place": "2.0 Å from the electrode's outer plane at interface 2", "stack": "amorphous Al₂O₃ between TiN(001) electrodes", "series": ["A vacancy of O, in a stack of amorphous Al₂O₃ between TiN(001) electrodes, by its depth", "A vacancy of O at the interface, for amorphous Al₂O₃ between electrodes, by the electrode"], "model": "The clean cell has 300 atoms and an area of 116 Å², with sides of 10.8 and 10.8 Å. It repeats the electrode and the oxide with no vacuum, so it's a shorted capacitor with two interfaces, whose outer planes of metal are 17.5 Å apart. The electrode is 5 atomic planes of rock-salt TiN(001). It has r²SCAN's lattice. The oxide has its exact formula, with no further oxygen for the electrode. So thin a glass lies partly in layers along the electrodes. In r²SCAN this glass's bands lie about 0.6 eV lower in its middle than near its faces, which a charged defect feels, and which the given edges average out. The learned potential PET-MAD melted the oxide and cooled it over 19 ps to its bulk's density, with springs that kept the electrode whole and the layers from mixing. r²SCAN took one of 3 such stacks, in which less space charge was frozen than in the lowest, tried 14 local disturbances on it (none of the last round lowered it by over 0.06 eV), and relaxed its atoms and period. It is one model, and a real interface has many structures. A barrier comes from a straight line through the oxide's inner potentials, extended towards the metal, though in a glass they can bend. ", "method": "Plane-wave PAW DFT, with waves that fade out about a cutoff of 510 eV and end at 561, a shifted 2×2×1 k-mesh and 0.2 eV of Gaussian smearing, extrapolated to none. The meta-GGA r²SCAN relaxed all the atoms. The screened hybrid HSE06, the meta-GGA LAK and the GGA PBEsol are single points on its structures. Each functional's last run had a search for lower electronic states, and a free spin unless a note says otherwise. A hybrid gives the oxide the widest gap of these, and is the least suited to the metal. The learned potential PET-MAD relaxed 14 starts at this site. r²SCAN relaxed 3 of the resulting forms. Before r²SCAN's lowest form was chosen, another learned potential relaxed 64 distortions of the best so far, and r²SCAN relaxed 1 of the new forms that it gave. The lattice is the clean stack's. Every formation energy includes r²SCAN's step to a 4×4×1 mesh, which is −0.01 eV. The oxide's band edges are its bulk's in the same functional, lined up by the potential at its inner atoms. A glass's lie in the tails of its bands. The cell is neutral, so any charge on the defect comes from the electrodes, whose Fermi level sets it. Every value is for this cell's 8.6 × 10¹³ defects per cm², with no correction to a lone defect. Inside the oxide that density favours smaller charges, lowers a positive defect's levels and raises a negative one's. No value has vibrations or temperature.", "known_errors": "Against 10 measured barriers for electrons, in stacks with stoichiometric interfaces, HSE06 was 1.34 eV off on average (42% of their size), mostly too low. That failed our check, as it did no better between like cases than predicting no change. Against 8 measured barriers for electrons, in stacks with oxidised interfaces, HSE06 was 0.80 eV off on average (25% of their size), mostly too low. That failed our check, as it did no better between like cases than predicting no change. A defect's shift of the barrier had the measured sign in 9 of 9 cases in HSE06, as a median over sites, though 7 of those medians were under 0.1 eV. No formation energy or size of a shift was checked. Where this model's barriers differ from a real gate's, a defect inside the oxide can take another charge there, and its energy differs by about its charge times that. In r²SCAN, doubling the cell's area (at one k-point) lowered the formation energies of charged defects inside the oxide by 0.07 to 0.21 eV in HfO₂ (four cases, averaging 3.5% of their mean size) and by 0.4 to 0.5 eV in SiO₂ (three, 23%). It moved two in amorphous Al₂O₃ by −0.1 and +0.7 eV, the second of which had rebuilt the small cell's glass, and two at an interface by up to 0.06 eV. A harder search, from other random starts, agreed within 0.02 eV in 22 of 23 sampled cases, and lowered one O vacancy in a glass by 1.4 eV (23%). Both used only PET-MAD. Further starts from another learned potential lowered 5 of 50 cases by over 0.1 eV, by a median of 0.4 eV (19%) and up to 4.8, and the method says whether this case had those. No search annealed, so a lower form can still be missed, above all in a glass.", "conventions": "A formation energy exchanges atoms with O₂ molecules. Edges and peaks count from the Fermi level, and the near atoms' places from the defect, with z rising through the oxide from interface 1 to 2. The barrier runs from the Fermi level to the oxide's conduction edge. The bands' shift fades towards a far electrode because the two are shorted. The barrier's shift follows that of the bands back to the nearer interface, and a positive one raises the electrode's effective work function. A peak is one in the density of Kohn–Sham states on the oxide's atoms near the defect, between −5 and +2.8 eV, and isn't a charge transition level. An orbital of both spins that lay wholly on those atoms would count as two states. The energy of moving this site's O atom elsewhere is the vacancy's formation energy plus that of the O in its new place, in a separate cell with r²SCAN's structure, so the two don't interact. A negative scavenging energy means that the electrode's interior would take it. An O that is added at the interface often takes another's site and pushes that one along it or into the oxide, so its energy depends on this model's structure.", "the_site_in_the_clean_stack_in_r²SCAN": [{"atom": "O176", "bonds_angstrom": ["Al 1.73", "Al 1.81", "Ti 2.02"], "bader_charge": -1.62}], "formation_energy_eV": {"HSE06": 5.77, "LAK": 6.05, "r²SCAN": 6.06, "PBEsol": 5.62}, "scavenging_energies_eV": {"on an inner site of the electrode's N, which is pushed towards the interface or into it": {"HSE06": 5.54, "LAK": 5.63, "r²SCAN": 5.68, "PBEsol": 5.32}, "in a vacancy of N that the electrode already has": {"HSE06": 1.75, "LAK": 1.56, "r²SCAN": 1.45, "PBEsol": 1.32}}, "moving_its_O_to_the_nearer_interface_eV": {"HSE06": 1.52, "LAK": 1.37, "r²SCAN": 1.66, "PBEsol": 1.89}, "shift_of_that_barrier_eV": {"HSE06": 0.0, "LAK": 0.0, "r²SCAN": -0.01, "PBEsol": 0.01}, "agreement_of_the_functionals": {"formation_energy": "the same sign in all, with a spread of 0.44 eV, or 7% of its mean size", "shift_of_the_barrier": "within 0.02 eV of zero in all, with a spread of 0.02 eV"}, "relaxed_structure": {"r²SCAN": {"bonds_angstrom": {"Al267": {"O140": 1.83, "O136": 1.84, "O222": 1.87, "Ti5": 2.83}, "Al141": {"O172": 1.82, "O178": 1.85, "O221": 1.93, "O274": 1.98, "N2": 2.0}, "Ti5": {"N3": 2.08, "N1": 2.09, "N11": 2.13, "N27": 2.16, "N2": 2.17, "Al267": 2.83}}, "distances_across_the_vacancy_angstrom": {"Al141–Ti5": {"now": 3.28, "clean": 2.92}, "Al267–Ti5": {"now": 2.83, "clean": 3.16}, "Al267–Al141": {"now": 3.7, "clean": 3.28}}, "new_bonds_between_host_atoms_angstrom": {"Al141–O221": 1.93}, "largest_move_of_a_host_atom_angstrom": {"within 5 Å": 0.59, "beyond": 0.15}, "near_atoms_angstrom": {"Al267": [0.62, 1.26, -0.58], "Ti5": [-0.06, 0.13, 1.93], "Al141": [0.2, -2.39, -0.17], "O140": [1.92, 0.61, -1.68], "O136": [-0.49, 1.82, -1.93], "N2": [0.36, -1.99, 1.78], "N11": [2.04, 0.51, 1.95], "O205": [-2.12, -0.43, -1.89], "O274": [2.11, -1.93, -0.4], "N3": [-2.09, -0.29, 1.99], "O178": [-1.65, -2.38, -0.06], "N1": [-0.47, 2.18, 2.01], "O172": [0.07, -2.32, -1.98], "O222": [1.65, 2.72, 0.0], "Al242": [-0.97, -1.23, -2.92], "Al261": [-2.36, 1.36, -1.99], "Ti22": [2.41, -1.5, 1.96], "N27": [-0.03, 0.09, 4.08], "O221": [0.93, -4.16, -0.06]}}}, "other_minima_without_the_electronic_search": {"r²SCAN": [{"eV_higher": 0.13}, {"eV_higher": 0.94}]}, "electrons": {"HSE06": {"those_edges_as_the_layer_of_defects_shifts_them_eV": {"valence": -4.5, "conduction": 0.94}, "peaks_that_it_adds_in_that_gap": [{"eV": -1.35, "state": "filled", "states_on_the_near_atoms": 0.8, "mostly_on": ["Al267"]}], "bader_electrons_gained_by_the_electrode": 0.43, "bader_charges": {"Al267": 1.58, "Al141": 2.54, "Ti5": 1.73}, "their_changes_from_the_clean_stack": {"Al267": -1.0, "Al141": -0.04, "Ti5": -0.26}, "spin_on_the_near_atoms_muB": 0.0, "shift_of_the_oxide's_bands_eV_by_distance_from_that_interface": {"5 Å": 0.0, "7 Å": 0.01, "9 Å": 0.0, "12 Å": 0.01, "14 Å": 0.01}}, "LAK": {"those_edges_as_the_layer_of_defects_shifts_them_eV": {"valence": -3.74, "conduction": 0.74}, "peaks_that_it_adds_in_that_gap": [{"eV": -1.08, "state": "filled", "states_on_the_near_atoms": 0.9, "mostly_on": ["Al267"]}], "bader_electrons_gained_by_the_electrode": 0.38, "bader_charges": {"Al267": 1.52, "Al141": 2.56, "Ti5": 1.77}, "their_changes_from_the_clean_stack": {"Al267": -1.07, "Al141": -0.03, "Ti5": -0.23}, "spin_on_the_near_atoms_muB": 0.0, "shift_of_the_oxide's_bands_eV_by_distance_from_that_interface": {"5 Å": 0.0, "7 Å": 0.01, "9 Å": 0.01, "12 Å": 0.01, "14 Å": 0.01}}, "r²SCAN": {"those_edges_as_the_layer_of_defects_shifts_them_eV": {"valence": -3.62, "conduction": 0.76}, "peaks_that_it_adds_in_that_gap": [{"eV": -0.96, "state": "filled", "states_on_the_near_atoms": 0.9, "mostly_on": ["Al267"]}], "bader_electrons_gained_by_the_electrode": 0.41, "bader_charges": {"Al267": 1.58, "Al141": 2.55, "Ti5": 1.7}, "their_changes_from_the_clean_stack": {"Al267": -1.0, "Al141": -0.04, "Ti5": -0.24}, "spin_on_the_near_atoms_muB": 0.0, "shift_of_the_oxide's_bands_eV_by_distance_from_that_interface": {"5 Å": -0.01, "7 Å": 0.0, "9 Å": 0.0, "12 Å": 0.0, "14 Å": 0.01}}, "PBEsol": {"peaks_that_it_adds_in_that_gap": [{"eV": -0.78, "state": "filled", "states_on_the_near_atoms": 0.9, "mostly_on": ["Al267"]}], "bader_electrons_gained_by_the_electrode": 0.41, "bader_charges": {"Al267": 1.6, "Al141": 2.48, "Ti5": 1.59}, "their_changes_from_the_clean_stack": {"Al267": -0.93, "Al141": -0.04, "Ti5": -0.24}, "spin_on_the_near_atoms_muB": 0.0, "shift_of_the_oxide's_bands_eV_by_distance_from_that_interface": {"5 Å": 0.0, "7 Å": 0.01, "9 Å": 0.01, "12 Å": 0.01, "14 Å": 0.01}}}, "run_times": ["search of the defect's forms with the learned potential PET-MAD, 5 runs (299 to 301 atoms): 156 to 663 s each on 16 vCPUs (AMD EPYC).", "relaxation with r²SCAN, 17 runs (299 to 301 atoms): 76 to 347 s each on 16 vCPUs (AMD EPYC, Intel Xeon).", "single point with r²SCAN, 10 runs (299 to 301 atoms): 273 to 1,463 s each on 16 vCPUs (AMD EPYC, Intel Xeon).", "relaxations with a learned potential, and not DFT, 5 runs (299 to 301 atoms): 8 to 16 s each on one shared H100.", "single point with HSE06, 5 runs (299 to 301 atoms): 206 to 377 s each on one H200.", "single point with LAK, 5 runs (299 to 301 atoms): 694 to 1,266 s each on 16 vCPUs (AMD EPYC, Intel Xeon).", "single point with PBEsol, 5 runs (299 to 301 atoms): 400 to 991 s each on 16 vCPUs (AMD EPYC, Intel Xeon).", "survey of an interstitial's places with the learned potential PET-MAD, 2 runs (301 atoms): 205 to 239 s each on 16 vCPUs (AMD EPYC).", "relaxation with r²SCAN, 2 runs (300 to 301 atoms): 26 to 28 s each on one H100.", "single point with r²SCAN, 2 runs (301 atoms): 18 to 41 s each on one H100.", "single point with HSE06 (301 atoms): 281 s on one H100.", "single point with LAK (301 atoms): 48 s on one H100.", "single point with PBEsol (301 atoms): 41 s on one H100."]}